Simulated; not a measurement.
{"formula": "Zr3Fe2Ir", "space_group": "P4/mmm", "property": "orbital make-up of the electronic states", "method": {"name": "r²SCAN, with Löwdin's projections of the states", "program": "our DFT code", "known_error": "In our tests on 61 crystals, our DFT code and VASP agreed within 0.05 eV on a centre and 1 point on a share nine times in ten, but another choice of orbitals often changes a share by 10 to 60% of itself, and typically moves a centre by 0.1 eV, or by 0.3 for an early metal's d and 0.7 for a metal's p."}, "notes": ["Our DFT code projects the states on free atoms' orbitals, made orthogonal by Löwdin's method, and our own script averages over energy, so counts and shares are approximate.", "A shell's centre is the mean energy of the middle 80% of its filled states, over all its element's atoms, and its marks are the means around their 10% and 90% points. Its count includes its share of the bonds, so a formally empty shell has one too.", "Energies are from the Fermi level, and states are counted down to −12 eV, or −17 for Zr 4d. A shell may have gaps between its marks, so its centre is a mean and needn't be a level. Weight in a distant band can pull a mark far out, and the centre too.", "Densities of states are of both spins, and are converged to about 5%, except beside narrow peaks and in dips. Those at the Fermi level are averaged over about 0.1 eV, so beside a steep edge they take in its tail.", "The rest of the states lies in shells that aren't named, such as most elements' outer s, or in no orbital, as between the atoms. Most metals' empty p shells aren't projected on, so their neighbours' counts and shares take in part of that weight.", "These states are calculated without spin–orbit coupling, which would split Ir 5d.", "The remaining notes are on the crystal's structure and ground state.", "r²SCAN puts the magnetic metals Cr, Fe and Co too low in energy beside many of their compounds, so one that has been made can seem unstable, most of all where that element is among its competing phases.", "r²SCAN can give a metal moments that are too large, or that the real one lacks, and can choose the wrong order."], "structure": {"cell": {"a": 3.223, "c": 9.765}, "sites": [["Zr", "1a", 0, 0, 0], ["Zr", "2g", 0, 0, 0.3251], ["Fe", "2h", 0.5, 0.5, 0.1691], ["Ir", "1d", 0.5, 0.5, 0.5]], "relaxed_in": "r²SCAN", "starting_structure": "a guess, made by putting other elements into a known structure and scaling its cell"}, "values": {"filled_shells": {"Zr 4d": {"electrons_per_atom": 3.1, "centre_eV": -2.44, "lower_mark_eV": -4.5, "upper_mark_eV": -0.7}, "Fe 3d": {"electrons_per_atom": 6.9, "centre_eV": -1.68, "lower_mark_eV": -3.0, "upper_mark_eV": -0.5}, "Ir 5d": {"electrons_per_atom": 8.0, "centre_eV": -3.44, "lower_mark_eV": -4.8, "upper_mark_eV": -1.6}}, "states_at_the_fermi_level_per_eV_per_atom": 0.61, "mean_states_per_eV_per_atom_in_ranges_from_the_fermi_level": {"−1.5 to 0 eV": 1.1, "−0.3 to 0 eV": 0.74, "0 to 0.3 eV": 0.58, "0 to 1.5 eV": 0.77}, "shares_at_the_fermi_level_percent": {"Fe 3d": 40, "Zr 4d": 32, "Ir 5d": 12, "the rest": 16}, "states_at_the_fermi_level_per_eV_per_atom_of_its_element": {"Zr 4d": 0.39, "Fe 3d": 0.72, "Ir 5d": 0.45}}, "ground_state": {"method": "r²SCAN", "program": "our DFT code", "energy_above_hull_meV_per_atom": 128, "magnetic_order": "ferrimagnetic"}, "notes_on_the_results": {"notes": ["Within 1.5 eV of the Fermi level the density of states, per eV and atom and averaged over about 0.1 eV, is highest (1.75) at the lower end of that range. Within 1.5 eV of the Fermi level it is lowest (0.55) at +0.45 eV."]}, "run_times": {"this_property": ["Our DFT code, r²SCAN single point with density of states, 2 runs (6 atoms, 2,800-point k-mesh for the density of states, spin-polarised): 23 s (484 k-points) and 44 s (1,734 k-points) on 16 vCPUs (AMD EPYC)."]}}